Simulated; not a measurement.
{"formula": "MnFeGe", "space_group": "P-62m", "property": "magnetic moments under pressure", "method": {"name": "r²SCAN, from cells of slightly less and more volume with the shape and atoms relaxed, at 0 K", "program": "dft", "known_error": "In our tests of r²SCAN on three strongly magnetic metals, the net moment's fall with pressure was within 12% of the measured one in two of them, but three times too small in YFe₂, and in 29 crystals whose d ln m/d ln V was 1 or more, another meta-GGA found no magnetic order in half, and typically differed by a factor of two in the rest."}, "notes": ["r²SCAN can give V, Cr or Mn moments that are too large, or that the real metal lacks, and may then make it far too soft. In one test, on ten metals in which a third or more of the atoms were of those elements and had at least 1 μB, three bulk moduli were 24 to 43% below the measured ones, and the rest within 18%.", "The remaining notes are on the crystal's structure and ground state.", "r²SCAN puts the magnetic metals Cr, Fe and Co too low in energy beside many of their compounds, so one that has been made can seem unstable, most of all where that element is among its competing phases.", "r²SCAN can give a metal moments that are too large, or that the real one lacks, and can choose the wrong order.", "r²SCAN's large moments on Mn made several metals' volumes over 5% too large in our tests."], "caution": "The crystal's structure or ground state is in some doubt; see the notes after the results.", "values": {"log_moment_slope_with_log_volume": 0.65, "hydrostatic_bulk_modulus_GPa": 144}, "structure": {"cell": {"a": 6.561, "c": 3.167}, "sites": [["Mn", "3f", 0.388, 0, 0], ["Fe", "3g", 0.73, 0, 0.5], ["Ge", "1a", 0, 0, 0], ["Ge", "2d", "1/3", "2/3", 0.5]], "relaxed_in": "r²SCAN", "starting_structure": "a calculated one from the Alexandria database"}, "ground_state": {"method": "r²SCAN", "program": "dft", "energy_above_hull_meV_per_atom": 31, "magnetic_order": "ferromagnetic"}, "notes_on_the_results": {"notes": ["With 2% less and more volume (steps of 0.02 in ln V), and the shape and atoms relaxed, in the same magnetic order, the pressure changes by +2.96 and −2.82 GPa, which is a bulk modulus of 144 GPa. Each 1% of volume changes a by 0.25% and c by 0.50%.", "The integral of the spin density's size, which is 1.99 μB per atom, changes by −1.44% when squeezed and by +1.17% when stretched, so d ln m/d ln V is 0.65. The net moment changes by −0.061 and +0.040 μB per formula unit.", "The remaining notes are on the crystal's structure and ground state.", "The crystal lies 31 meV per atom above another structure of this formula, one built by analogy with a form of MnNiGe, in space group Pnma."]}, "run_times": {"this_property": ["r²SCAN relaxation in a fixed cell, 7 runs (9 atoms, 1,024 k-points, spin-polarised): from 14 s (2 steps) to 74 s (3 steps) on 16 vCPUs, summing to 5.3 min."]}}